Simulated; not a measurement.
{"formula": "MgAg2In", "space_group": "Fm-3m", "property": "dilute substitutional solute", "of": {"solute": "Pt"}, "method": {"name": "r²SCAN supercell, relaxed in a fixed cell and corrected for its strain", "program": "dft", "known_error": "In pure non-magnetic metals, plain r²SCAN missed 22 measured heats of solution by 0.13 eV on average and up to 0.5, 32 changes of volume by 0.6 Å³ and up to 3.8, with transition metals' the worst, and 18 bindings with a vacancy by 0.07 eV and up to 0.2, and all three heats at saturation were 0.3 to 0.7 eV too high; no compound was checked."}, "notes": ["One atom of Pt took the place of one of Ag or In or Mg in a supercell of 48 atoms that repeats every 9.5 Å, and the atoms were relaxed in the fixed cell. Each of three unlike sites was calculated."], "values": {"replaces": "Ag", "heat_of_solution_from_its_element_eV": -1.48, "chemical_potential_of_the_replaced_atom_for_that_heat_from_its_element_eV": -0.16, "heat_of_solution_at_saturation_eV": 0.23, "change_of_volume_Å3_per_solute_atom": -4.4}, "structure": {"cell": {"a": 6.69}, "sites": [["Mg", "4a", 0, 0, 0], ["Ag", "8c", 0.25, 0.25, 0.25], ["In", "4b", 0.5, 0.5, 0.5]], "relaxed_in": "r²SCAN", "starting_structure": "a calculated one from the Materials Project"}, "ground_state": {"method": "r²SCAN", "program": "dft", "energy_above_hull_meV_per_atom": 0, "magnetic_order": "none"}, "notes_on_the_results": {"notes": ["Its heat of solution on Ag is −1.48 eV, counted from fcc Pt (space group Fm-3m), so dissolving it gives off heat. That is for the growth of the host that favours the solute most, with a chemical potential, counted from the element at 0 K, of −0.16 eV for Ag, in equilibrium with solid MgAgIn from Alexandria. The heat would be −0.68 eV on In and −0.21 eV on Mg, in the growth that favours each. So those differences needn't be site preferences. The Pt prefers the site of Ag to that of In by 0.93 eV where the host is grown poorest in Ag, the site of Ag to that of In by 0.69 eV where it is poorest in In, and the site of Ag to that of In by 0.77 eV where it is poorest in Mg. At saturation the heat on Ag is 0.23 eV, with chemical potentials, counted from the elements at 0 K, of −1.58 eV for Pt and −0.03 eV for Ag, in equilibrium with solid Mg₃Ag₇In₂ from Alexandria, solid Ag₃In (structure by analogy) and solid Mg₇Pt₄In₅ from our own calculations. That heat depends on how stable solid Mg₃Ag₇In₂, solid Ag₃In and solid Mg₇Pt₄In₅ really are, for which only a predicted structure was used. The higher the heat at saturation, the less dissolves.", "With the Pt on Ag, relaxing moves the nearest atoms: 4 Mg by 0.11 Å inwards; 4 In by 0.07 Å inwards; 6 Ag by 0.05 Å outwards. The Pt stays on the site, and as nearest neighbours has 4 Mg at 2.79 Å, 4 In at 2.83 Å and 6 Ag at 3.40 Å. By the cell's stress and the host's bulk modulus, each atom of Pt would shrink the crystal by 4.4 Å³, or 23% of a mean atom's volume. The Pt has next to no moment.", "On In the Pt would change the volume by −6.2 Å³, and has 6 Mg at 2.84 to 3.68 Å and 8 Ag at 2.85 to 2.91 Å.", "With the Pt on Mg, a check fails. One Ag lies 7.3 Å away, about as far as the supercell reaches, yet its bond to one Ag, which is 5.5 Å from the defect, goes from 3.35 to 3.64 Å. So the distortion may be that of the defect and its copies together, and a lone one's may differ. That bears only on a much dearer site's figure.", "No site between the atoms was calculated. Each cell was relaxed again after the Pt had been pushed 0.3 Å off its place, so that no symmetry could hold it. That lowered the cell's energy by 0.05 eV for the lone Pt on In and 0.14 eV for the lone Pt on Mg, and the results above are for those forms. A lower form may still have been missed. Zero-point motion and the entropy of vibrations are left out."]}, "run_times": {"this_property": ["Choice of a supercell: 2 s on 16 vCPUs (AMD EPYC).", "r²SCAN single point, 3 runs (4 atoms, 12×12×12 k-mesh): 7 s each on 4 vCPUs (AMD EPYC), summing to 21 s.", "r²SCAN single point, 10 runs (48 atoms): from 30 s (18 k-points, spin-polarised) to 3.0 min (144 k-points) on 16 vCPUs (AMD EPYC), summing to 14 min.", "r²SCAN relaxation in a fixed cell, 11 runs (48 atoms, 18 k-points): from 23 s (4 steps) to 75 s (6 steps) on 16 vCPUs (AMD EPYC), summing to 8.5 min.", "Together these used 6.1 vCPU-hours.", "Its runs, timed or not, include those on the perfect crystal, but not any shared ones behind its elements' energies and its competing phases."]}}